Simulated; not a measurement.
{"title": "A matched pair for the selective deposition of Al₂O₃: AlCl₃, with SiMe₃(NMe₂) as the inhibitor, on W(110) and on Si₃N₄", "precursor": "AlCl₃ [aluminium trichloride]", "inhibitor": "SiMe₃(NMe₂) [(dimethylamino)trimethylsilane]", "co-reactant": "H₂O [water]", "series": ["Selective deposition: each precursor, after SiMe₃(NMe₂) [(dimethylamino)trimethylsilane], on two surfaces. The first is bare W(110), and the second is amorphous Si₃N₄ with 4.3 NH₂ and 4.3 NH per nm²"], "method": "Plane-wave PAW DFT, on periodic slabs. Learned potentials quenched any glass and proposed the poses and paths, and r²SCAN+rVV10 refined the lowest, so it gives the structures, bond lengths and charges. The other functionals' energies are single points on those structures, with hybrids only where the slab has a gap. A lower pose or path may exist, and only a few sorts of first reaction were searched. On a layer those were up to three sorts at what is left of the surface, and one attack on the inhibitor.", "known_errors": "Such calculations failed our test of whether they predict a measured selectivity. A kinetic rule, which we fixed beforehand, turned their energies into a call of growth on one surface, on the other, or with no selectivity. It was right for 22 of 50 published cases (44%), where always saying “no selectivity” is right for 25. Of the 25 selective cases it got 6 and had 3 backwards, and it called 9 of the other 25 selective. Where all the functionals agreed it was right for 19 of 38. On 24 further cases it got 11, as does that same guess. This tests the slabs, the energies and that rule together, and says nothing of any one energy's accuracy. The simpler comparisons of rates that are given here weren't tested themselves, and neither they nor the methods' agreement should be read as a forecast of whether or where a film grows. Each surface is one small, ideal patch, which is taken to stay as it is. A rate is that of the most reactive site that was found, however scarce, so a face with few such sites can seem as reactive as one with many. Steps, grain boundaries, dirt, later reactions, the precursor's decomposition in the gas and the growth of nuclei are left out, so a ratio of first steps' rates isn't a film's selectivity. This method's transition states missed our check against measurements: r²SCAN+rVV10 put 18 of 19, mostly of small molecules on silicon and metals, lower against the gas than experiments do, and was off by 0.38 eV on average (76% of their mean size, or 3.7 decades in a rate at 250 °C), and rev-vdW-DF2 by 0.30 eV (59%). A second check judged r²SCAN+rVV10's mean errors by pass marks that we fixed beforehand. Its measurements are mostly of small molecules, and its desorptions mostly of weakly bound ones, near 200 K. The 55 free-energy barriers to desorption from metals were 22% off, mostly too high, which passes, but is no better than guessing one value for all (rev-vdW-DF2 was 30% off, mostly too low, and misses). Without Au and Ag r²SCAN+rVV10's error is 32%, which would miss. The 31 on bare oxides and graphite were 18% off, which passes (rev-vdW-DF2 was 29% off, and misses). The 20 prefactors of desorption were 1.5 decades off, mostly too high, which only just passes, but is no better than guessing one value for all. The 16 free-energy barriers to a first reaction on metals were 26% off, mostly too low, which misses (rev-vdW-DF2 was 26% off, mostly too low, and misses). The 14 free-energy barriers to a layer's decomposition on metals were 51% off, mostly too high, which misses, and is no better than guessing one value for all (rev-vdW-DF2 was 50% off, and misses). The worst was four times too high, in a perfect layer that left its fragments no free site, and 3 more layers gave no value. The 10 chances that a precursor reacts at a collision were 4.2 decades off, too high in 8, which misses, and is no better than guessing one value for all (rev-vdW-DF2 was 4.0 decades off, too high in 8, and misses). About half of those references are our estimates from the dose that saturates a face, whereas the calculation is for its best site. The 12 chances that H₂ or CH₄ reacts at a collision with a metal were 1.6 decades off, too high in 12, which passes (rev-vdW-DF2 was 1.0 decades off, too high in 10, and passes). The 43 full layers' densities were 27% off, which misses. On metals the outcome was right for 42 of 43 molecules that react on heating, and 18 of 27 that leave whole, which misses. Another 5 of its slowest cases hadn't ended. No rate was checked for a precursor of Mo, Ru or Hf, on a native oxide, or for any precursor on a layer. The Si₃N₄ slab isn't in its lowest form. The values here count from the slab as it was prepared, unless they say otherwise.", "definitions": "Energies are electronic ones, in eV, with no zero-point term. A binding energy, a top and a reaction energy count from the surface and the molecule apart, and are negative where they lie lower. A reaction's top is its highest saddle, or what stands in for one, and its products may lie higher still. Its barrier is that top above the whole molecule's bound state, as it's given. No barrier was searched between that state and the gas or a path's start, so the desorption barrier is taken as the binding's size. A reaction's values are those of the site where its path was followed, and its product may lie lower at another. A table of the fastest reaction's rates takes each method's own fastest at each temperature. But on a layer each reaction's way in from the gas was followed too, and gives the top where it's the harder step. A layer's loss counts from the intact layer, with any co-reactant apart. It's that of one of the better-held molecules, so a weaker one may go sooner, and the last ones later. A method that has no value for it is given r²SCAN+rVV10's in the fates. Those and the uptakes are a freshly dosed layer's, before any co-reactant. A star marks what is bound to the surface, and ·H a molecule or ligand that has taken up a hydrogen.", "rates": {"about": "Rates are by transition-state theory, from each named method's energies on r²SCAN+rVV10's structures, with a value for each temperature. The spread is the range of the methods' logarithms. rev-vdW-DF2 and optB88-vdW are close kin, so their agreement shows little. Gases are ideal, with their translation, rigid rotation, symmetry number and spin. Calculated vibrations are r²SCAN+rVV10's harmonic ones, of the whole molecule and of the surface's light atoms that it engages. A small imaginary one counts as real, and any under 50 cm⁻¹ is raised to that. Vibrations from the clean face are r²SCAN+rVV10's harmonic ones for the same sort of state without the inhibitor, so they leave out any entropy that crowding takes. Estimated vibrations come from a rule of ours, which turns a gas's rigid motions into soft vibrations and is fitted to calculated ones, so their prefactors are only typical ones. On 919 calculated states, most of them outside that fit, it misses the free energy's thermal part by 12% on average (about 13-fold in a rate at 280 °C), and by far more with bulky ligands, so it's shifted to match a like calculated state where there is one. Every site is taken to cover 0.2 nm², to match the calculated one, to ignore its neighbours and to trap each molecule that strikes it while it's empty. Desorption follows from that by detailed balance. “At once” marks a constant over kT/h, about 10¹³ s⁻¹, where this theory fails and no spread is given. A reaction's rate is how fast an unreacted site is converted for good, if that were its only reaction. A product can fall back until its by-product leaves, or until a further step uses it up, which is assumed to take a second. Only the time that a site spends unreacted is counted, so a rate can exceed that step's. A reaction with no barrier, whose product lies below the bound molecule, is taken straight from the gas, with no wait as that molecule, so its rate is an upper limit. A layer's group that leaves as a molecule counts as lost only once it's in the gas. An H atom that splits off an arriving molecule on a metal is assumed not to return. The rate includes the wait for a molecule, so it can't exceed the collisions, and methods that all reach that limit may still differ on the barrier. Tunnelling, other conformers and a weakly bound molecule's free gliding are left out, so the spread isn't the whole error. These are single steps on an ideal face, and not rates of growth.", "celsius": [150, 250, 350], "pressures_Pa": {"precursor": 10, "inhibitor": 100, "co-reactant": 100}}, "surfaces": {"W(110)": {"is": "bare W(110)", "work_function_eV": {"r²SCAN+rVV10": 4.99}}, "Si₃N₄": {"is": "amorphous Si₃N₄ with 4.3 NH₂ and 4.3 NH per nm²", "note": "This is one patch of 1.2 nm² of one glass, whose sites differ from each other and from other patches'. Its top has tetrahedra that share an edge, which may be unusually reactive.", "slab's_band_edges_from_the_vacuum_eV": {"r²SCAN+rVV10": {"highest_filled": -4.53, "lowest_empty": -0.76}, "HSE06-D3(BJ)": {"highest_filled": -5.15, "lowest_empty": -0.75}}}}, "precursor_on_the_clean_surfaces": {"W(110)": {"cell": "1.13 nm², 64 atoms before the gas, 3×3 k-points and 510 eV", "whole_molecule": {"held_by": "3 bonds between its Al and the face's W and 2 bonds between its Cl and the face's W", "shortest_distances_Å": {"its Al to the face's W": 2.7, "its Cl to the face's W": 2.57}, "its_most_stretched_bond": "Al–Cl, by 10%", "bader_charge_of_the_bound_molecule_e": -0.32, "binding_energy_eV": {"r²SCAN+rVV10": -2.72, "rev-vdW-DF2": -2.43, "optB88-vdW": -2.4, "spread": "0.32 eV (12%)"}, "vibrations": "calculated", "desorption": {"log10_prefactor_per_second_at_250_C": 16.5, "log10_rate_constant_per_second": {"r²SCAN+rVV10": [-14.6, -8.7, -4.7], "rev-vdW-DF2": [-11.2, -5.9, -2.3], "optB88-vdW": [-10.8, -5.6, -2.1], "spread": [3.8, 3.1, 2.6]}}}, "fastest_reaction_by_r²SCAN+rVV10_at_250_C": {"equation": "AlCl₃ → AlCl₂* + Cl*", "doubts": ["Some of these results are doubtful; see the notes after them."], "sort": "scission of its Al–Cl bond", "bader_charge_of_the_gas's_atoms_at_its_end_e": -0.61, "reaction_energy_eV": {"r²SCAN+rVV10": -3.17, "rev-vdW-DF2": -2.81, "optB88-vdW": -2.68, "spread": "0.49 eV (15%)"}, "vibrations": "calculated", "notes_on_the_results": {"doubts": ["No barrier was found on the path to its product, so its rate is an upper limit.", "Its reaction energy is that of a lower form of the product, to which no way was calculated."]}}, "log10_rate_of_the_fastest_reaction_per_site_per_second": {"r²SCAN+rVV10": [4.3, 4.3, 4.3], "rev-vdW-DF2": [4.3, 4.3, 4.3], "optB88-vdW": [4.3, 4.3, 4.3], "spread": [0.0, 0.0, 0.0]}}, "Si₃N₄": {"cell": "1.16 nm², 105 atoms before the gas, 1×1 k-points and 510 eV", "whole_molecule": {"held_by": "1 bond between its Al and the face's N and 2 hydrogen bonds between its Cl and the face's H", "shortest_distances_Å": {"its Al to the face's N": 1.91, "its Cl to the face's H": 2.43}, "its_most_stretched_bond": "Al–Cl, by 4%", "bader_charge_of_the_bound_molecule_e": -0.03, "binding_energy_eV": {"r²SCAN+rVV10": -2.53, "rev-vdW-DF2": -2.34, "optB88-vdW": -2.5, "HSE06-D3(BJ)": -2.74, "ωB97M-V": -2.56, "spread": "0.40 eV (16%)"}, "vibrations": "calculated", "desorption": {"log10_prefactor_per_second_at_250_C": 17.0, "log10_rate_constant_per_second": {"r²SCAN+rVV10": [-11.7, -6.2, -2.5], "rev-vdW-DF2": [-9.4, -4.4, -0.9], "optB88-vdW": [-11.3, -5.9, -2.2], "HSE06-D3(BJ)": [-14.2, -8.2, -4.2], "ωB97M-V": [-12.1, -6.5, -2.7], "spread": [4.8, 3.8, 3.3]}}}, "fastest_reaction_by_r²SCAN+rVV10_at_250_C": {"equation": "N–H* + AlCl₃ → N–AlCl₂* + HCl", "sort": "exchange of its Cl with the face's N–H", "lengths_at_its_top_Å": {"N–H, parting": 3.33, "Al–Cl, parting": 3.19, "Al–N, forming": 1.76}, "barrier_eV": {"r²SCAN+rVV10": 1.1, "rev-vdW-DF2": 1.0, "optB88-vdW": 1.03, "HSE06-D3(BJ)": 1.12, "ωB97M-V": 1.11, "spread": "0.12 eV (11%)"}, "top_eV": {"r²SCAN+rVV10": -1.43, "rev-vdW-DF2": -1.34, "optB88-vdW": -1.46, "HSE06-D3(BJ)": -1.62, "ωB97M-V": -1.45, "spread": "0.28 eV (20%)"}, "reaction_energy_with_the_by_product_in_the_gas_eV": {"r²SCAN+rVV10": -0.98, "rev-vdW-DF2": -0.93, "optB88-vdW": -0.98, "HSE06-D3(BJ)": -1.18, "ωB97M-V": -1.04, "spread": "0.25 eV (26%)"}, "desorption_barrier_of_the_by_product_eV": {"r²SCAN+rVV10": 0.95, "rev-vdW-DF2": 0.91, "optB88-vdW": 0.94, "HSE06-D3(BJ)": 0.99, "ωB97M-V": 0.81, "spread": "0.18 eV (19%)"}, "vibrations": "calculated", "log10_prefactor_per_second_at_250_C": 12.4, "notes_on_the_results": {"doubts": ["At its path's end the HCl has given its proton to another atom, so its desorption energy includes its forming again."]}}, "log10_rate_of_the_fastest_reaction_per_site_per_second": {"r²SCAN+rVV10": [-1.7, 1.3, 3.2], "rev-vdW-DF2": [-0.1, 2.5, 3.9], "optB88-vdW": [-1.2, 1.8, 3.6], "HSE06-D3(BJ)": [-1.7, 1.2, 3.1], "ωB97M-V": [-1.4, 1.4, 3.2], "spread": [1.6, 1.3, 0.8]}}}, "inhibitor_on_the_clean_surfaces": {"W(110)": {"cell": "1.13 nm², 64 atoms before the gas, 3×3 k-points and 510 eV", "whole_molecule": {"held_by": "1 bond between its N and the face's W", "shortest_distances_Å": {"its N to the face's W": 2.41}, "its_most_stretched_bond": "Si–N, by 6%", "bader_charge_of_the_bound_molecule_e": -0.08, "binding_energy_eV": {"r²SCAN+rVV10": -1.38, "rev-vdW-DF2": -1.11, "optB88-vdW": -1.14, "spread": "0.27 eV (20%)"}, "vibrations": "calculated", "desorption": {"log10_prefactor_per_second_at_250_C": 19.1, "log10_rate_constant_per_second": {"r²SCAN+rVV10": [3.1, 6.2, 8.3], "rev-vdW-DF2": [6.4, 8.8, 10.5], "optB88-vdW": [6.1, 8.6, 10.2], "spread": [3.3, 2.6, 2.2]}}}, "fastest_reaction_by_r²SCAN+rVV10_at_250_C": {"equation": "SiMe₃(NMe₂) → C₅H₁₄NSi* + H*, by C–H scission", "doubts": ["Some of these results are doubtful; see the notes after them."], "sort": "scission of one of its C–H bonds", "lengths_at_its_top_Å": {"C–H, parting": 1.39}, "bader_charge_of_the_gas's_atoms_at_its_end_e": -1.13, "barrier_eV": {"r²SCAN+rVV10": 0.32, "rev-vdW-DF2": 0.34, "optB88-vdW": 0.43, "spread": "0.11 eV (34%)"}, "top_eV": {"r²SCAN+rVV10": -1.06, "rev-vdW-DF2": -0.76, "optB88-vdW": -0.7, "spread": "0.36 eV (34%)"}, "reaction_energy_eV": {"r²SCAN+rVV10": -2.61, "rev-vdW-DF2": -2.16, "optB88-vdW": -2.03, "spread": "0.58 eV (22%)"}, "vibrations": "calculated", "log10_prefactor_per_second_at_250_C": 12.1, "notes_on_the_results": {"doubts": ["Its reaction energy is that of a lower form of the product, to which no way was calculated."]}}, "log10_rate_of_the_fastest_reaction_per_site_per_second": {"r²SCAN+rVV10": [5.4, 5.3, 5.3], "rev-vdW-DF2": [5.4, 5.3, 4.8], "optB88-vdW": [5.4, 5.2, 4.4], "spread": [0.0, 0.1, 0.9]}, "other_reactions": [{"equation": "SiMe₃(NMe₂) → SiMe₃* + NMe₂*", "doubts": ["Some of these results are doubtful; see the notes after them."], "r²SCAN+rVV10": {"reaction_energy_eV": -2.57}, "notes_on_the_results": {"doubts": ["No path was found.", "On its path the molecule comes near its periodic image, so the values include that contact."]}}]}, "Si₃N₄": {"cell": "1.16 nm², 105 atoms before the gas, 1×1 k-points and 510 eV", "whole_molecule": {"held_by": "1 hydrogen bond between its N and the face's H", "shortest_distances_Å": {"its N to the face's H": 2.12}, "bader_charge_of_the_bound_molecule_e": 0.01, "binding_energy_eV": {"r²SCAN+rVV10": -0.71, "rev-vdW-DF2": -0.63, "optB88-vdW": -0.85, "HSE06-D3(BJ)": -0.76, "ωB97M-V": -0.79, "spread": "0.22 eV (31%)"}, "vibrations": "calculated", "desorption": {"log10_prefactor_per_second_at_250_C": 17.7, "log10_rate_constant_per_second": {"r²SCAN+rVV10": [10.6, 12.0, 12.9], "rev-vdW-DF2": [11.5, 12.8, "at once"], "optB88-vdW": [9.0, 10.7, 11.8], "HSE06-D3(BJ)": [10.0, 11.5, 12.5], "ωB97M-V": [9.7, 11.3, 12.3], "spread": [2.5, 2.1, null]}}}, "fastest_reaction_by_r²SCAN+rVV10_at_250_C": {"equation": "N–H* + SiMe₃(NMe₂) → N–SiMe₃* + HNMe₂", "sort": "exchange of its NMe₂ with the face's N–H", "lengths_at_its_top_Å": {"N–H, parting": 1.58, "H–N, forming": 1.1, "Si–N, forming": 2.41}, "barrier_eV": {"r²SCAN+rVV10": 1.38, "rev-vdW-DF2": 1.32, "optB88-vdW": 1.37, "HSE06-D3(BJ)": 1.37, "ωB97M-V": 1.45, "spread": "0.13 eV (9%)"}, "top_eV": {"r²SCAN+rVV10": 0.67, "rev-vdW-DF2": 0.69, "optB88-vdW": 0.52, "HSE06-D3(BJ)": 0.61, "ωB97M-V": 0.66, "spread": "0.17 eV (25%)"}, "reaction_energy_with_the_by_product_in_the_gas_eV": {"r²SCAN+rVV10": -0.42, "rev-vdW-DF2": -0.34, "optB88-vdW": -0.43, "HSE06-D3(BJ)": -0.54, "ωB97M-V": -0.44, "spread": "0.20 eV (48%)"}, "desorption_barrier_of_the_by_product_eV": {"r²SCAN+rVV10": 0.5, "rev-vdW-DF2": 0.45, "optB88-vdW": 0.59, "HSE06-D3(BJ)": 0.53, "ωB97M-V": 0.55, "spread": "0.14 eV (28%)"}, "vibrations": "calculated", "log10_prefactor_per_second_at_250_C": 11.4}, "log10_rate_of_the_fastest_reaction_per_site_per_second": {"r²SCAN+rVV10": [-9.9, -8.2, -7.1], "rev-vdW-DF2": [-10.1, -8.4, -7.2], "optB88-vdW": [-8.0, -6.8, -5.9], "HSE06-D3(BJ)": [-9.2, -7.7, -6.6], "ωB97M-V": [-9.8, -8.1, -7.0], "spread": [2.1, 1.6, 1.3]}}}, "inhibitor_layers": {"W(110)": {"form": "a layer of SiC₅H₁₄N from SiMe₃(NMe₂), held by C–W and N–W bonds (SiMe₃(NMe₂) → SiC₅H₁₄N* + ½ H₂)", "molecules_in_the_cell": 3, "molecules_per_nm2": 2.0, "height_Å": 5.4, "bonds_to_the_face": {"Si–W": {"for_each_molecule": 0.3, "mean_Å": 3.18}, "C–W": {"for_each_molecule": 2.3, "mean_Å": 2.36}, "N–W": {"for_each_molecule": 1.0, "mean_Å": 2.4}}, "share_of_the_face_hidden_from_above": 0.84, "widest_opening_from_above_Å": 1.4, "widest_opening_with_one_missing_Å": 7.0, "energy_of_adding_the_first_eV": {"r²SCAN+rVV10": -1.63, "rev-vdW-DF2": -1.39, "optB88-vdW": -1.34, "spread": "0.29 eV (18%)"}, "loss_by_heat": {"equation": "C₅H₁₄NSi* → CH₂* + C₄H₁₂NSi*", "doubts": ["Only the scission of one of each molecule's Si–C bonds was searched. Its other bonds may part far sooner.", "Some of these results are doubtful; see the notes after them."], "top_eV": {"r²SCAN+rVV10": 0.15, "rev-vdW-DF2": 0.16, "optB88-vdW": 0.23, "spread": "0.08 eV (53%)"}, "reaction_energy_eV": {"r²SCAN+rVV10": -0.3, "rev-vdW-DF2": -0.24, "optB88-vdW": -0.12, "spread": "0.18 eV (60%)"}, "vibrations": "calculated and estimated", "log10_rate_of_crossing_its_top_per_molecule_per_second": {"r²SCAN+rVV10": [10.7, 11.0, 11.3], "rev-vdW-DF2": [10.5, 10.9, 11.1], "optB88-vdW": [9.7, 10.2, 10.6], "spread": [1.0, 0.8, 0.7]}, "notes_on_the_results": {"doubts": ["By r²SCAN+rVV10 at 250 °C its product mostly falls back, so its rate of crossing is an upper limit on its decomposing by this path.", "In C₅H₁₄NSi* → CH₂* + C₄H₁₂NSi* nothing was followed to the gas. Its products lie where the path ended, which may be far above their lowest places. So the molecule may decompose nearly as fast as it crosses that top."]}}, "loss_by_H₂O": {"equation": "C₅H₁₄NSi* + H₂O → SiMe₃(NMe₂) + OH*", "doubts": ["Some of these results are doubtful; see the notes after them."], "top_eV": {"r²SCAN+rVV10": 0.29, "rev-vdW-DF2": 0.3, "optB88-vdW": 0.22, "spread": "0.08 eV (28%)"}, "reaction_energy_with_the_by_product_in_the_gas_eV": {"r²SCAN+rVV10": 0.43, "rev-vdW-DF2": 0.32, "optB88-vdW": 0.3, "spread": "0.13 eV (30%)"}, "the_same_with_the_product_settled_to_a_lower_form_which_the_rates_do_not_use_eV": {"r²SCAN+rVV10": 0.1, "rev-vdW-DF2": 0.02, "optB88-vdW": 0.02, "spread": "0.08 eV (80%)"}, "vibrations": "calculated", "log10_rate_per_molecule_per_second": {"r²SCAN+rVV10": [-1.4, -0.8, -0.4], "rev-vdW-DF2": [-1.6, -1.0, -0.5], "optB88-vdW": [-0.6, -0.1, 0.2], "spread": [1.0, 0.9, 0.7]}, "notes_on_the_results": {"doubts": ["The layer is crowded, in that its weakest molecule gains 0.3 eV less than a lone one in r²SCAN+rVV10. Any one molecule's loss can relieve that, so a fast loss may only thin the layer."]}}}, "Si₃N₄": {"no_layer": "No layer was built, since by r²SCAN+rVV10 the whole molecule leaves within a second even at 100 °C, and no reaction that was found would leave a lasting product within an hour at 1 kPa and up to 400 °C."}}, "precursor_on_a_full_layer": {"W(110)": {"note": "These take the layer as given, though r²SCAN+rVV10 doesn't show it to stay at 150 or 250 or 350 °C.", "cell": "1.48 nm², with 147 atoms in the slab and its layer, 2×2 k-points and a cutoff of 510 eV", "whole_molecule": {"held_by": "bonding of its Al to an inhibitor's C and bonding of its Cl to the face's W", "shortest_distances_Å": {"its Cl to the face's W": 2.57, "its Al to an inhibitor's C": 1.95}, "height_of_its_Al_above_the_undisturbed_layer's_highest_heavy_atom_Å": -0.8, "bader_charge_of_the_bound_molecule_e": -0.06, "binding_energy_eV": {"r²SCAN+rVV10": -1.4, "rev-vdW-DF2": -1.26, "optB88-vdW": -1.53, "spread": "0.27 eV (19%)"}, "vibrations": "estimated", "desorption": {"log10_prefactor_per_second_at_250_C": 16.7, "log10_rate_constant_per_second": {"r²SCAN+rVV10": [1.2, 4.2, 6.2], "rev-vdW-DF2": [2.8, 5.5, 7.3], "optB88-vdW": [-0.4, 2.9, 5.1], "spread": [3.2, 2.6, 2.2]}}}, "fastest_reaction_by_r²SCAN+rVV10_at_250_C": {"doubts": ["Some of these results are doubtful; see the notes after them."], "sort": "scission of its Al–Cl bond", "barrier_eV": {"r²SCAN+rVV10": 0.72, "rev-vdW-DF2": 0.62, "optB88-vdW": 0.59, "spread": "0.13 eV (18%)"}, "top_eV": {"r²SCAN+rVV10": -0.68, "rev-vdW-DF2": -0.65, "optB88-vdW": -0.94, "spread": "0.29 eV (43%)"}, "reaction_energy_eV": {"r²SCAN+rVV10": -2.43, "rev-vdW-DF2": -2.11, "optB88-vdW": -2.09, "spread": "0.34 eV (14%)"}, "vibrations": "from the clean face and estimated", "log10_prefactor_per_second_at_250_C": 12.7, "notes_on_the_results": {"doubts": ["A constrained structure stands in for its transition state, so its rate is rough.", "Its top is a structure with the whole precursor held where its way in between the inhibitors was hardest in the learned potential. That top, and so the barrier, are those of getting in between the inhibitors, and not of the change in bonds.", "The search moved inhibitors by up to 2.7 Å across the face, and the energies include that. No barrier to those moves was calculated, so the layer may block more than this shows.", "Other bonds changed too, or an inhibitor was pushed up, and the energies include that."]}}, "log10_rate_of_the_fastest_reaction_per_site_per_second": {"r²SCAN+rVV10": [3.4, 4.2, 4.1], "rev-vdW-DF2": [4.2, 4.2, 3.6], "optB88-vdW": [4.3, 4.3, 3.5], "spread": [0.9, 0.1, 0.6]}, "other_reactions": [{"doubts": ["Its top is a structure with a sum of its reacting bonds' lengths held where, in DFT's own scan along that, the force on its spring changed sign.", "Some of these results are doubtful; see the notes after them."], "r²SCAN+rVV10": {"top_eV": 0.29, "reaction_energy_eV": -2.24}, "notes_on_the_results": {"doubts": ["Its top is a constrained structure, and no saddle.", "Its own way in had a hump, which isn't counted, since in the learned potential another pose gets to the face more easily. No path between the two was searched.", "Other bonds changed too, or an inhibitor was pushed up, and the energies include that."]}}]}}, "precursor_on_a_layer_with_one_molecule_missing": {"W(110)": {"note": "These take the layer as given, though r²SCAN+rVV10 doesn't show it to stay at 150 or 250 or 350 °C.", "cell": "1.48 nm², with 126 atoms in the slab and its layer, 2×2 k-points and a cutoff of 510 eV", "not_searched": ["No further reaction was searched, since in the learned potential the precursor reacts freely with the face itself."], "whole_molecule": {"held_by": "bonding of its Al to the face's W and bonding of its Cl to the face's W", "shortest_distances_Å": {"its Cl to the face's W": 2.59, "its Al to the face's W": 2.65}, "height_of_its_Al_above_the_undisturbed_layer's_highest_heavy_atom_Å": -2.5, "bader_charge_of_the_bound_molecule_e": -0.43, "binding_energy_eV": {"r²SCAN+rVV10": -3.12, "rev-vdW-DF2": -2.86, "optB88-vdW": -2.9, "spread": "0.26 eV (8%)"}, "vibrations": "estimated", "desorption": {"log10_prefactor_per_second_at_250_C": 16.7, "log10_rate_constant_per_second": {"r²SCAN+rVV10": [-19.3, -12.4, -7.7], "rev-vdW-DF2": [-16.2, -9.9, -5.7], "optB88-vdW": [-16.7, -10.3, -6.0], "spread": [3.1, 2.5, 2.0]}}}, "fastest_reaction_by_r²SCAN+rVV10_at_250_C": {"equation": "AlCl₃ → its products* (Al–Cl parted)", "doubts": ["Some of these results are doubtful; see the notes after them."], "sort": "the reaction of a pose as DFT relaxed it", "reaction_energy_eV": {"r²SCAN+rVV10": -3.15, "rev-vdW-DF2": -2.87, "optB88-vdW": -2.82, "spread": "0.33 eV (10%)"}, "vibrations": "estimated", "notes_on_the_results": {"doubts": ["No barrier was found on the path to its product, so its rate is an upper limit.", "That nothing hinders its way from the gas is the learned potential's finding alone."]}}, "log10_rate_of_the_fastest_reaction_per_site_per_second": {"r²SCAN+rVV10": [4.3, 4.3, 4.3], "rev-vdW-DF2": [4.3, 4.3, 4.3], "optB88-vdW": [4.3, 4.3, 4.3], "spread": [0.0, 0.0, 0.0]}, "other_reactions": [{"equation": "AlCl₃ → AlCl₂* + Cl*", "r²SCAN+rVV10": {"top_eV": -3.01, "reaction_energy_eV": -3.07}, "notes_on_the_results": {"doubts": ["At 250 °C its product mostly falls back."]}}]}}, "comparison": {"about": "These are calculated steps on ideal slabs, and no forecast of whether or where a film grows, even where the methods agree. A rule that we built on such steps called 22 of 50 published cases of selective deposition rightly (44%), where always saying “no selectivity” gets 25. What follows comes from the same states as the rates above. The precursor's uptake is how often an empty site gains it for at least a second. Where the bound molecule stays that long, every collision is assumed to count, less any that a calculated saddle before that state turns back. Otherwise it's the collisions times the chance of its likeliest reaction that leaves its central atom there. It has a range where a product can fall back or carry that atom off, or where the whole molecule, if it ignored its neighbours, would fill most sites but leaves within a second, as the further step that uses that state up takes a second or no time. Where r²SCAN+rVV10 has a by-product leave within that second, its calculated exit is the further step, and gives no range. By our own criterion the inhibitor stays where a lone molecule takes the layer's form within 100 s at 100 Pa, and then can't return to the gas within a second. A form that loses an H to a metal, or an acidic one to a bare metallic nitride's N or a metal's adsorbed O (whose hop to the metal is assumed), stays instead unless it's over 0.2 eV uphill in free energy, with that H adsorbed or gone as H₂ at 0.1 Pa, and always where we lack the H's energy. The layer is then taken to be complete, unless heat removes one of its molecules, or takes one over the top of a scission on a metal (other than a β hydrogen's), within a second, which may only thin it, and the precursor then has no rate. Nor has it where a form that wouldn't last crosses such a top, or loses one of two fragments other than H, sooner than it returns to the gas. Otherwise, where no form stays the surface is taken to be clean, though a few molecules may still break there, and where only another form does, whose layer wasn't calculated, the precursor has no rate. A layer is full by our own cut-off on what a further molecule gains, and a missing molecule's site is as it was before the inhibitor came. Further bonds, cross-links and reactions of a molecule's leftover ligands are left out, and only a few sorts of loss were searched. A form that has given off a by-product is assumed not to return, though on a hydroxylated oxide it might, by taking a neighbouring OH's proton.", "the_inhibitor's_fate": {"W(110)": {"note": "These leave out a possible way of decomposing, which wasn't searched.", "r²SCAN+rVV10": ["thins or decomposes", "thins or decomposes", "thins or decomposes"], "rev-vdW-DF2": ["thins or decomposes", "thins or decomposes", "thins or decomposes"], "optB88-vdW": ["thins or decomposes", "thins or decomposes", "thins or decomposes"]}, "Si₃N₄": {"r²SCAN+rVV10": ["reacts too slowly to stay", "reacts too slowly to stay", "reacts too slowly to stay"], "rev-vdW-DF2": ["reacts too slowly to stay", "reacts too slowly to stay", "reacts too slowly to stay"], "optB88-vdW": ["reacts too slowly to stay", "reacts too slowly to stay", "reacts too slowly to stay"], "HSE06-D3(BJ)": ["reacts too slowly to stay", "reacts too slowly to stay", "reacts too slowly to stay"], "ωB97M-V": ["reacts too slowly to stay", "reacts too slowly to stay", "reacts too slowly to stay"]}}, "log10_of_the_precursor's_uptake_on_W(110)_over_that_on_Si₃N₄": {"without the inhibitor": {"r²SCAN+rVV10": [0.0, 0.0, 0.0], "rev-vdW-DF2": [0.0, 0.0, 0.0], "optB88-vdW": [0.0, 0.0, 0.0], "spread": [0.0, 0.0, 0.0]}}, "at_250_C": {"the inhibitor": "By r²SCAN+rVV10, on W(110) the inhibitor thins or decomposes, and on Si₃N₄ it reacts too slowly to stay. On W(110) heat breaks up a better-held molecule of the layer in very roughly 10^-11 s (C₅H₁₄NSi* → CH₂* + C₄H₁₂NSi*, -0.3 eV), though its fragments may rejoin. What that leaves can differ from the calculated gap. On W(110) H₂O removes a better-held molecule of the layer in about 10^1 s (C₅H₁₄NSi* + H₂O → SiMe₃(NMe₂) + OH*, +0.4 eV), which may only thin it, as it's crowded. What that leaves can differ from the calculated gap.", "without the inhibitor": "By r²SCAN+rVV10, on W(110) the precursor binds by 2.7 eV and stays, and is assumed to be taken up at every collision, which is an upper limit, as any barrier on its way in is left out. On Si₃N₄ the precursor binds by 2.5 eV and stays, and is assumed to be taken up at every collision, which is an upper limit, as any barrier on its way in is left out. Its calculated uptake is within tenfold on the two by all 3 methods. It's over 1 s⁻¹ on both by all 3 methods."}}, "run_times": {"about": "Measured hours of all the calculations that this pair draws on, most of which other records share. A card is a GPU.", "programs": ["dft", "dft", "PET-MAD-S 1.6.0", "simple-dftd3 1.7"], "r²SCAN+rVV10": {"core_hours": 1151.1}, "rev-vdW-DF2": {"core_hours": 100.91}, "optB88-vdW": {"core_hours": 99.49}, "HSE06-D3(BJ)": {"core_hours": 3.92, "card_hours": 0.03}, "ωB97M-V": {"core_hours": 15.4, "card_hours": 0.06}, "searches, and other runs": {"core_hours": 277.66, "card_hours": 0.14}}}